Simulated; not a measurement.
{"formula": "Ba8IrPtAu2", "space_group": "P2/m", "property": "surface energy and work function", "of": {"face": "(0 0 1)", "terminations": ["2 Ba, with 2 Ba at 0.90 Å and IrPt at 2.28 Å beneath it as cut", "2 Au, with 2 Ba at 1.54 Å beneath it as cut"]}, "method": {"name": "r²SCAN on a slab", "program": "dft", "known_error": "In our r²SCAN tests, work functions were 0.2 eV too low on average and up to 0.7 (37 faces of 16 crystals), and five elements' mean surface energies within 21% of measurement; compounds' are untested."}, "notes": ["The surface stress is rough: in our test on one face of a metal, it went from 0.8 to 1.9 N/m with the mesh and the thickness.", "The cut breaks 8.4 Ba–Au (3.26 to 3.36 Å) bonds per nm², for the two new faces together.", "The slab's two sides differ, so its energy and stress are their means, and any pair of numbers is in the order of the terminations.", "The slab is bare and stoichiometric. A learned potential (PET-OMat) chose its cut and starting positions, from which r²SCAN relaxed it, with its middle held. A reconstruction may have been missed, and no other thickness was tried.", "The values leave out spin–orbit coupling."], "values": {"mean_surface_energy_J_per_m2": 0.49, "work_function_eV": [2.32, 3.32], "mean_tensile_surface_stress_averaged_over_directions_N_per_m": 0.0, "outer_atoms_move_out_from_slab_middle_A": [{"Ba": -0.12}, {"Au": -0.15}]}, "structure": {"cell": {"a": 7.589, "b": 9.416, "c": 7.656, "beta": 90.67}, "sites": [["Ba", "2m", 0.2726, 0, 0.2946], ["Ba", "2n", 0.2804, 0.5, 0.3019], ["Ba", "4o", 0.2005, 0.2432, 0.8195], ["Ir", "1a", 0, 0, 0], ["Pt", "1b", 0, 0.5, 0], ["Au", "2l", 0.5, 0.2483, 0.5]], "relaxed_in": "r²SCAN", "starting_structure": "a calculated one from the Alexandria database", "slab": {"atoms": 24, "thickness_A": 15.3, "surface_cell": {"a": 7.59, "b": 9.42, "gamma": 90.0}}}, "ground_state": {"method": "r²SCAN", "program": "dft", "energy_above_hull_meV_per_atom": 0, "magnetic_order": "none"}, "notes_on_the_results": {"notes": ["Another cut of this face gives 0.46 J/m²."]}, "run_times": {"this_property": ["The learned potential PET-OMat, first guess at the structure, which DFT may not use (12 atoms): 9 s on 4 vCPUs (AMD EPYC).", "The learned potential PET-OMat, screening and relaxations of candidate slabs, 3 runs (at most 112 atoms): from 48 s (1 face) to 2.4 min (13 faces) on 16 vCPUs, summing to 4.2 min.", "r²SCAN relaxation in a fixed cell, 5 runs (cell with vacuum): from 94 s (24 atoms, 20 k-points, 5 steps) to 2.9 min (24 atoms, 20 k-points, 8 steps) on 16 vCPUs (Intel Xeon), summing to 9.8 min.", "r²SCAN single point, 9 runs: from 38 s (12 atoms, 448 k-points) to 3.0 min (48 atoms, 32 k-points, cell with vacuum) on 16 vCPUs (Intel Xeon), summing to 13 min.", "Together these used 7.3 vCPU-hours.", "These runs were for 5 cuts of its faces together."]}}